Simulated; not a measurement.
{"formula": "Pd4Au", "space_group": "Immm", "property": "magnetic moments under pressure", "method": {"name": "r²SCAN, from cells of slightly less and more volume with the shape and atoms relaxed, at 0 K", "program": "dft", "known_error": "In our tests of r²SCAN on three strongly magnetic metals, the net moment's fall with pressure was within 12% of the measured one in two of them, but three times too small in YFe₂, and in 29 crystals whose d ln m/d ln V was 1 or more, another meta-GGA found no magnetic order in half, and typically differed by a factor of two in the rest."}, "notes": ["The values leave out spin–orbit coupling."], "caution": "The crystal's structure or ground state is in some doubt; see the notes after the results.", "values": {"log_moment_slope_with_log_volume": 0.67, "hydrostatic_bulk_modulus_GPa": 177}, "structure": {"cell": {"a": 2.804, "b": 3.929, "c": 14.032}, "sites": [["Pd", "4i", 0, 0, 0.2016], ["Pd", "4i", 0, 0, 0.3973], ["Au", "2a", 0, 0, 0]], "relaxed_in": "r²SCAN", "starting_structure": "a calculated one from the Alexandria database"}, "ground_state": {"method": "r²SCAN", "program": "dft", "energy_above_hull_meV_per_atom": 13, "magnetic_order": "ferromagnetic", "kind_of_order_is_decided_in_this_method": false}, "notes_on_the_results": {"notes": ["With 2% less and more volume (steps of 0.02 in ln V), and the shape and atoms relaxed, in the same magnetic order, the pressure changes by +3.73 and −3.33 GPa, which is a bulk modulus of 177 GPa. Each 1% of volume changes a by 0.34%, b by 0.31% and c by 0.35%.", "The integral of the spin density's size, which is 0.29 μB per atom, changes by −1.52% when squeezed and by +1.17% when stretched, so d ln m/d ln V is 0.67. The net moment changes by −0.016 and +0.011 μB per formula unit.", "The remaining notes are on the crystal's structure and ground state.", "The magnetic order is undecided, since the lowest states are too close to rank with confidence. DFT often gives a metal weak moments that the real one lacks, so this one's may not be real."]}, "run_times": {"this_property": ["r²SCAN relaxation in a fixed cell, 8 runs (5 atoms, 1,200 k-points, spin-polarised): from 16 s to 47 s (both of those: 3 steps) on 16 vCPUs (Intel Xeon), summing to 3.3 min."]}}